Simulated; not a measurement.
{"formula": "CaBiO(CO3)F", "space_group": "Pcca", "property": "point defect", "of": {"defect": "Cl on O's site", "site": ["O", "8f", 0.1482, 0.3007, 0.8973]}, "method": {"name": "r²SCAN supercell at one k-point, searched from several starting structures in PBEsol, corrected for its size, and set against HSE06's band edges", "program": "VASP 6.6.1, with our DFT code for the band edges and the permittivity, and pydefect 0.10.1 for the correction"}, "notes": ["The band edges are HSE06's, by our DFT code, 4.0 eV apart. Aligned by the mean electrostatic potential, HSE06's valence-band top lies 0.87 eV below r²SCAN's, and its conduction-band bottom 0.23 eV above r²SCAN's, whose gap is 2.94 eV with the supercell's settings. These values leave out spin–orbit coupling, which narrows the ground state's gap by 0.42 eV. Unless it is said below, a deep level stays put while those edges move, so its depth changes by that edge's shift.", "Only the nearest neighbours are listed, so longer bonds may be left out.", "The remaining notes are on the crystal's structure and ground state.", "With spin–orbit coupling a gap in r²SCAN is usually too narrow, so it needn't be nearer the real one than the gap without."], "caution": "Some of these results are doubtful; see the notes after them.", "values": {"stable_charges": null, "transition_levels": null, "formation_energy_with_fermi_level_at_valence_band_top_eV": null, "formation_energy_with_fermi_level_in_mid_gap_eV": null}, "structure": {"cell": {"a": 5.354, "b": 13.591, "c": 5.359}, "sites": [["Ca", "4c", 0, 0.4006, 0.25], ["Bi", "4c", 0, 0.0945, 0.25], ["C", "4c", 0, 0.7439, 0.25], ["O", "4c", 0, 0.8406, 0.25], ["O", "4d", 0.25, 0, 0.0027], ["O", "8f", 0.1482, 0.3007, 0.8973], ["F", "4e", 0.25, 0.5, 0.0125]], "relaxed_in": "r²SCAN", "starting_structure": "a measured one from the Crystallography Open Database"}, "ground_state": {"method": "r²SCAN", "program": "our DFT code", "energy_above_hull_meV_per_atom": 0, "magnetic_order": "none"}, "notes_on_the_results": {"notes": ["By its imaginary polar vibration the perfect crystal would distort at 0 K, and these numbers are for the undistorted form.", "Charges from +1 to −1 were calculated, in a supercell of 128 atoms whose images lie 10.7 Å apart. There, at one mean-value k-point, away from Γ, VASP relaxed twelve defect structures with PBEsol, and then, with r²SCAN, the best at each charge that the defect held. A relaxation stops, often at its first step in the second functional, once it is predicted to gain under 4 meV more in the first or 8 meV in the second, and that gain is counted. One that runs out of steps may have up to 50 meV left. The size correction (after Kumagai and Oba) uses a static permittivity taken as 11 to over 200 by axis. In our DFT code's perturbation theory with r²SCAN a polar vibration is imaginary, at 50i cm⁻¹, so the crystal has no static permittivity of its own, and that vibration is taken as real and very soft. Of two sites it is on the one that is lowest at a charge of +1, by 0.18 eV in PBEsol. Its other charges were started only there, and on another site its levels may differ.", "The defect's levels aren't settled, since the perfect crystal itself gains by the distortion that the defect sets off.", "What follows is what came out all the same, and none of it is settled. Started from the distortion around one of the defect's states, the perfect supercell falls by 0.18 eV in PBEsol, and each state's energy may hold a gain of that kind. As the Fermi level rises through the gap, the defect's charge goes from +1 to −1. (+1/−1) lies 3.42 eV above the valence-band top and 0.62 eV below the conduction-band bottom. It takes more than one electron at once (negative U), and there the charge 0 lies 0.61 eV higher by a hydrogen-like estimate.", "At a charge of +1, it has 1 C at 1.78 Å, where O had 1 C at 1.27 Å, and lies 0.4 Å off the site. At a charge of −1, it has 2 C at 2.61 to 2.72 Å, 2 Ca at 2.63 to 2.69 Å, 6 O at 2.69 to 3.13 Å, 1 F at 3.05 Å and 2 Bi at 3.08 to 3.22 Å, where O had 2 C at 1.27 to 2.74 Å, 5 O at 2.22 to 2.89 Å, 2 Ca at 2.46 Å and 1 F at 2.83 Å, and lies 0.5 Å off the site, and one C atom has moved 1.2 Å away from the defect's site.", "Formation energy, not settled: 1.92 eV with the Fermi level in mid-gap (−0.09 eV at the valence-band top and 2.71 eV at the conduction-band bottom), under the conditions of growth that favour the defect most, with chemical potentials, counted from the elements at 0 K, of −1.51 eV for Cl and −2.08 eV for O, in equilibrium with elemental C, solid CaF₂ from the Materials Project, solid CaCO₃ from the Materials Project, solid Bi₂(CO₃)₃ (structure by analogy) and solid BiOCl from the Materials Project. Where the energy is below zero, the defect would form until it had moved the Fermi level.", "It didn't settle on every site, so a lower one may have been missed. At a charge of −1 the extra electrons spread widely from each of the search's usual starting structures that settled in PBEsol, whose conduction band lies too low. So three distorted starting structures were relaxed again at a k-point where that band lies 0.66 eV higher. The lowest structure that kept those electrons localised was relaxed in r²SCAN at the usual k-point, and kept them there too.", "The remaining notes are on the crystal's structure and ground state.", "Without spin–orbit coupling, a wide gap in r²SCAN of an oxide of Bi is typically within about 10% of the measured edge of absorption."], "on_the_method": {"known_error": "Twenty donors' levels were 0.15 eV from measured ones on average, but the seven deeper than 0.1 eV were 0.4 off and the worst 1.4; formation energies were 0.5 eV off for Schottky and Frenkel pairs, nearly all in halides, and a like calculation of neutral oxygen vacancies was 0.8 eV off."}}, "run_times": {"this_property": ["Our DFT code, r²SCAN single point (32 atoms, 36 k-points): 18 s on 4 vCPUs (AMD EPYC).", "Our DFT code, r²SCAN single point (32 atoms, 100 k-points): 11 s on 16 vCPUs (AMD EPYC).", "Our DFT code, HSE06 single point with band energies (32 atoms, 36 k-points, bands at 1 k-point): 4.5 min on 16 vCPUs (AMD EPYC).", "Our DFT code, r²SCAN single point with band energies (32 atoms, 64 k-points, bands at 4 k-points): 11 s on 16 vCPUs (AMD EPYC).", "Our DFT code, r²SCAN DFPT Γ-point phonons, permittivity and Born charges with their ground state (32 atoms, 36 k-points, further k-points of its own for the field's response): 2.8 min on 16 vCPUs (AMD EPYC).", "pydefect, finite-size charge corrections, 12 runs: 4 to 8 s each on 4 vCPUs (AMD EPYC), summing to 71 s.", "Its runs, timed or not, include those on the perfect crystal, and any on an element, but not those behind its hull of competing phases."]}}